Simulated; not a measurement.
{"formula": "Rb4PdP2Se8", "space_group": "P-1", "property": "electric field gradients and quadrupole couplings", "method": {"name": "r²SCAN+rVV10", "program": "dft", "known_error": "In our tests on 74 crystals, 83 quadrupole couplings of various elements lay typically 10% from the measured ones, and within 25% four times in five, though small ones can be far off."}, "notes": ["The gradients are for atoms at rest. Vzz is the tensor's principal value of largest size. A coupling is the size of eQVzz/h, for the isotope's tabulated quadrupole moment Q (Stone, IAEA, INDC(NDS)-0833, 2021). A site's number counts its element's sites in the structure's order.", "The remaining notes are on the crystal's structure and ground state.", "The gap in r²SCAN+rVV10 is typically 20 to 30% too narrow, by our tests."], "caution": "Some of these results are doubtful; see the notes after them.", "structure": {"cell": {"a": 6.807, "b": 7.224, "c": 9.6, "alpha": 88.86, "beta": 79.33, "gamma": 85.4}, "sites": [["Rb", "2i", 0.2546, 0.7801, 0.5178], ["Rb", "2i", 0.2904, 0.3265, 0.1383], ["Pd", "1a", 0, 0, 0], ["P", "2i", 0.17, 0.2722, 0.737], ["Se", "2i", 0.1422, 0.8142, 0.18], ["Se", "2i", 0.2199, 0.5368, 0.822], ["Se", "2i", 0.2398, 0.2665, 0.5064], ["Se", "2i", 0.3247, 0.0352, 0.8416]], "relaxed_in": "r²SCAN+rVV10", "starting_structure": "a calculated one from the Open Quantum Materials Database"}, "values": {"sites": {"Rb1": {"Vzz_1e21_V_per_m2": 3.34, "asymmetry": 0.44, "Vzz_axis": "at 66° to its shortest bond (to Se)", "isotope": "87Rb", "quadrupole_coupling_size_MHz": 10.8, "highest_NQR_line_MHz": 5.56}, "Rb2": {"Vzz_1e21_V_per_m2": 2.03, "asymmetry": 0.64, "Vzz_axis": "at 50° to its shortest bond (to Se)", "isotope": "87Rb", "quadrupole_coupling_size_MHz": 6.55, "highest_NQR_line_MHz": 3.49}, "Pd": {"Vzz_1e21_V_per_m2": null}, "P": {"Vzz_1e21_V_per_m2": -2.1, "asymmetry": 0.9}, "Se1": {"Vzz_1e21_V_per_m2": -38.6, "asymmetry": 0.99}, "Se2": {"Vzz_1e21_V_per_m2": 49.4, "asymmetry": 0.2}, "Se3": {"Vzz_1e21_V_per_m2": 45.3, "asymmetry": 0.17}, "Se4": {"Vzz_1e21_V_per_m2": -38.2, "asymmetry": 0.92}}}, "ground_state": {"method": "r²SCAN+rVV10", "program": "dft", "energy_above_hull_meV_per_atom": 0, "magnetic_order": "none"}, "notes_on_the_results": {"notes": ["In 10²¹ V/m², Vzz comes out as −11.0 (asymmetry 0.07) at Pd. That isn't given as a value, since it's what is left of large parts that cancel, on which our codes have disagreed.", "Where the asymmetry is near 1, Vzz's sign and axis say little."]}, "run_times": {"this_property": ["r²SCAN+rVV10 single point with electric field gradients (15 atoms, 90 k-points): 25 s on 16 vCPUs (Intel Xeon)."]}}